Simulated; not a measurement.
{"formula": "RbCuScCl6", "space_group": "C2", "property": "magnetic ground state among collinear orders", "method": {"name": "r²SCAN+rVV10", "program": "dft", "known_error": "On insulators without a U in our tests, it told rightly whether a magnet has a net moment or is an antiferromagnet in 124 of 135, missed measured ordered moments by 0.4 μB on average, and gave an order to 9 of 22 that really have none. Its competing phases and elements may have used any of our builds. Put on one zero, their energies agreed within 0.13 meV per atom in nine of ten, but about one magnetic run in fifty ended in another state."}, "notes": ["The moments are spins alone, and a site's is that within a sphere whose radius is about 0.4 of its atom's shortest bond.", "A label such as Cl1 counts that element's sites, in the structure's order.", "Without a U, the gap in r²SCAN+rVV10 of a compound with moments on an open d shell can be several times too narrow."], "caution": "Some of these results are doubtful; see the notes after them.", "values": {"magnetic_order": "ferromagnetic", "kind_of_order_is_decided_in_this_method": false, "net_moment_μB_per_formula_unit": 1.0, "magnetisation_T": 0.046, "site_moments_μB": {"Cu": 0.59, "Cl1": 0.09, "Cl3": 0.07}, "list_of_orders": [{"order": "spins opposed in half of the Cu–Cu pairs at 6.26 Å and none at 7.17 Å", "energy_meV_per_magnetic_atom": -0.2}, {"order": "spins opposed in half of the Cu–Cu pairs at 6.26 Å and all at 7.17 Å", "energy_meV_per_magnetic_atom": -0.1}, {"order": "spins opposed in none of the Cu–Cu pairs at 6.26 Å and all at 7.17 Å", "energy_meV_per_magnetic_atom": -0.1}, {"order": "parallel spins", "energy_meV_per_magnetic_atom": 0}, {"order": "spins opposed in all of the Cu–Cu pairs at 6.26 Å and all at 7.17 Å", "energy_meV_per_magnetic_atom": 0.1}]}, "structure": {"cell": {"a": 6.722, "b": 10.563, "c": 7.168, "beta": 95.26}, "sites": [["Rb", "2a", 0, 0, 0], ["Cu", "2b", 0, 0.3034, 0.5], ["Sc", "2b", 0, 0.6491, 0.5], ["Cl", "4c", 0.12, 0.4599, 0.6997], ["Cl", "4c", 0.1766, 0.783, 0.7315], ["Cl", "4c", 0.186, 0.1526, 0.6692]], "relaxed_in": "r²SCAN+rVV10", "starting_structure": "a calculated one from the Alexandria database"}, "ground_state": {"method": "r²SCAN+rVV10", "program": "dft", "energy_above_hull_meV_per_atom": 42}, "notes_on_the_results": {"notes": ["By their coarse meshes of k-points, the list's energies can be several meV off.", "The lowest orders that were compared lie within 1 meV per magnetic atom of each other, so in this method the crystal would order only below about 10 K, if at all, unless other pairs of spins couple more strongly.", "The magnetic order is undecided, since the lowest states are too close to rank with confidence. One of them has opposed spins and no net moment, and the values are for another.", "This is the lowest state found from seven collinear starts. The list's distances and energies, per Cu, are from rougher runs with fewer k-points, on the structure relaxed from parallel spins. With the full k-points, and relaxed only where that promised a gain, the best other state lies within 0.1 meV per Cu of it. In the rougher runs, an opposed order at +0.1 meV per Cu has a gap in r²SCAN+rVV10 that is 0.07 eV wider than parallel spins'. The list leaves out further states, from +0.2 up."]}}